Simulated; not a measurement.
{"material": "amorphous SiO₂/largely crystalline HfO₂ with an oxide layer of Ba, at 3.6×10¹⁴ cations/cm²", "family": "thinner and thicker dipole layers between amorphous silica and largely crystalline hafnia", "design": {"dopant": "Ba", "codopant": null, "share": 50, "cations": 4}, "added_cations_1e14_per_cm2": {"Ba": 3.63}, "method": "Learned potentials made this structure. NEP89 quenched the two films, and PET-MAD relaxed them, and then, with every mass set to 25 u, melted the middle of the stack at 5000 K, held it at 3200 K for 4.5 ps, cooled it to 1400 K in 9 ps and then to 100 K, and relaxed it. r²SCAN at 500 eV (PAW, Γ point, dipole correction) then relaxed it for up to 12 steps, towards 0.12 eV/Å. Atoms tagged 0 stayed where the potentials put them, and those tagged 2 moved as one body. The undoped stacks' and crystalline oxides' values were calculated beforehand in the DFT code, with the same PAW files. A threshold shift is the vacuum step of a blank, which is the same stack with a layer of HfO₂, less this stack's. The blank's layer has as many cations as this one. What HSE06 adds to the blank is taken from a blank with eight. No cell was tested for whether bonds still join the silica to the hafnia.", "check_against_measurements": "At this dose the method failed its check. With La, Al and Y, mean shifts from the blank were 0.165 V off, where predicting no shift gives 0.166, though the three came out in the measured order. From the stack with no layer, which wasn't the check's zero, they were 0.05 V off. The measured values were interpolated or scaled from other doses, and the other elements and quantities are unchecked at this one. No measured shift was compared for Ba.", "limits": "There is no silicon channel, gate metal or fixed charge, and the layer was put at the interface by hand. The potentials have no explicit long-range electrostatics. PET-MAD's energies favour large dipoles more than r²SCAN's do, so it probably exaggerates differences between layers. The slab's free faces can set its gap. The melt's height is fixed by an assumed volume for each oxide, which the added thickness mostly repeats.", "note": "This is one small glass. Its step scatters from glass to glass by 0.6 to 1.2 V, depending on the layer, so only the mean of many is a prediction. A state's shares are as the DFT code divides it among the atoms, and another division would give other shares.", "zero_of_the_shifts": "The blank only adds HfO₂ to HfO₂, which should shift nothing, yet its vacuum step lies 0.21 ± 0.05 V from that of the stack with no layer, for an unknown cause. So the zero of these shifts is unsure by about that much, and those from the blank were mostly more negative than the measured ones.", "threshold_shift_of_all_cells_V": {"mean": -0.871, "standard_error": 0.087, "cells": 127, "mean_from_the_stack_with_no_layer": -0.658}, "r2SCAN": {"vacuum_step_hafnia_less_silica_eV": -0.755, "slab_gap_eV": 4.154, "highest_filled_state_shares": {"Si": 0.01, "O": 0.93, "Hf": 0.05, "Ba": 0.02}, "lowest_empty_state_shares": {"Si": 0.0, "O": 0.39, "Hf": 0.61, "Ba": 0.0}, "threshold_shift_V": -0.477, "largest_force_left_eV_per_angstrom": 0.057, "dopants": {"Ba": {"effective_coordination_number": 4.35, "oxygen_bond_angstrom": 2.63, "share_of_its_oxygens_on_Si": 0.81, "share_of_its_oxygens_on_Hf": 0.44}}, "Si_O_Si_bridges": 41, "oxygens_on_one_Si": 14, "O_O_bonds": 0}, "structure_from_the_learned_potentials": {"cell_angstrom": [10.5, 10.5, 28.0], "elements": "Si Si O O Si O Si O Si Si O O O O O O Si O O Si O O Si O O O O O Si O O O O Si O O Si Si O O Si O Si Si O O Si Si O O O O O O Si O O O O O O O Si O O Si O Si Si O O Si O O O Hf Hf O Hf Hf O Hf Hf O O O O O O Hf O O O O O O O O O Hf Hf O O O Hf Hf O O O Hf O O O O Hf O Hf O O Hf Hf O Hf Hf Hf Hf O O O O O Hf O Hf O O O O O Hf O O O Hf Ba O O Ba O Ba O Ba", "tags": "10101111000111100010000110110000000110011110001110101001110001100001000111221222111212212211122122212112111212222121112212112121112222112121112211111111", "positions_angstrom": [[8.771, 7.132, 15.339], [3.743, 7.962, 6.167], [2.001, 7.324, 13.238], [6.683, 7.696, 8.062], [1.275, 7.335, 14.693], [1.306, 7.998, 9.438], [5.396, 0.831, 15.471], [2.741, 5.698, 9.311], [7.82, 4.75, 7.22], [2.595, 2.684, 7.496], [5.491, 1.182, 6.333], [1.781, 0.766, 13.139], [5.056, 8.313, 12.328], [4.174, 0.974, 14.384], [5.891, 9.686, 10.233], [7.615, 5.301, 8.738], [2.109, 6.927, 8.476], [10.08, 1.79, 8.333], [6.314, 6.991, 10.448], [6.416, 6.373, 8.946], [4.412, 10.348, 8.295], [3.906, 3.559, 7.816], [4.159, 0.345, 6.759], [6.592, 1.917, 15.328], [7.654, 8.874, 11.919], [9.396, 4.462, 7.057], [5.974, 2.993, 12.2], [4.432, 1.322, 10.675], [6.806, 7.455, 6.45], [1.114, 6.364, 7.344], [6.284, 1.548, 8.83], [2.072, 2.208, 8.933], [2.573, 7.153, 5.315], [4.028, 4.717, 8.937], [5.128, 5.672, 8.284], [0.239, 3.715, 10.186], [10.192, 8.397, 9.534], [6.64, 1.864, 7.264], [7.368, 5.939, 6.195], [3.318, 2.807, 12.625], [0.298, 1.116, 12.413], [1.672, 8.737, 15.484], [9.177, 9.196, 11.536], [9.496, 8.738, 6.522], [3.752, 9.564, 5.867], [1.523, 3.654, 6.823], [2.852, 1.795, 13.879], [0.558, 2.292, 9.58], [4.273, 4.005, 10.388], [0.493, 5.216, 5.127], [7.59, 6.03, 15.058], [6.892, 3.44, 6.987], [10.133, 2.418, 13.006], [9.544, 8.254, 8.083], [1.056, 6.641, 5.752], [9.846, 7.719, 11.025], [9.535, 9.814, 10.036], [0.69, 1.197, 10.825], [3.296, 7.754, 7.731], [2.926, 1.389, 6.606], [8.011, 1.134, 6.867], [9.969, 10.158, 12.572], [4.598, 2.789, 11.486], [10.473, 7.84, 5.57], [5.292, 7.533, 5.834], [9.605, 1.288, 6.839], [10.063, 10.273, 6.457], [5.271, 0.498, 9.532], [0.107, 3.94, 6.119], [7.954, 8.522, 5.98], [10.096, 2.412, 5.73], [6.207, 8.446, 11.248], [2.123, 2.433, 15.151], [0.238, 0.555, 17.073], [1.907, 4.016, 21.056], [8.626, 0.514, 22.438], [6.936, 2.378, 17.501], [4.625, 7.52, 20.862], [3.38, 0.517, 22.447], [6.04, 2.266, 21.337], [3.35, 9.054, 18.432], [1.607, 9.466, 17.404], [1.506, 2.326, 17.099], [9.877, 4.019, 20.852], [8.404, 2.29, 19.03], [9.876, 0.517, 20.856], [4.676, 2.27, 22.814], [6.218, 7.42, 17.228], [4.625, 0.52, 20.86], [0.793, 5.767, 21.338], [0.485, 2.253, 19.116], [7.884, 0.588, 17.325], [9.062, 6.751, 16.914], [9.874, 7.518, 20.853], [1.906, 7.518, 21.057], [5.876, 5.77, 19.185], [9.924, 2.269, 22.812], [7.484, 9.268, 22.861], [7.483, 5.762, 22.867], [7.206, 9.217, 17.049], [6.04, 9.267, 21.34], [8.291, 3.867, 17.064], [5.792, 4.152, 17.224], [2.233, 2.267, 22.873], [9.856, 7.378, 18.756], [9.509, 0.518, 18.713], [1.029, 7.511, 17.658], [2.234, 9.267, 22.872], [8.506, 5.699, 19.029], [3.378, 7.517, 22.449], [7.155, 0.516, 21.046], [4.626, 4.024, 20.862], [1.905, 0.517, 21.059], [5.8, 9.378, 19.017], [0.793, 2.266, 21.341], [5.549, 2.286, 19.196], [7.263, 5.632, 17.446], [3.726, 6.67, 16.944], [9.925, 9.263, 22.812], [8.629, 7.513, 22.439], [9.673, 3.953, 18.724], [7.482, 2.264, 22.861], [4.389, 0.35, 18.768], [4.558, 7.393, 18.599], [0.792, 9.266, 21.341], [1.953, 5.655, 17.479], [7.156, 4.017, 21.047], [0.512, 9.413, 19.202], [8.197, 8.638, 15.44], [2.642, 0.817, 17.882], [7.152, 7.514, 21.054], [3.378, 4.016, 22.448], [9.924, 5.764, 22.809], [8.628, 4.014, 22.437], [0.559, 5.616, 19.211], [2.94, 3.671, 17.691], [4.675, 5.767, 22.824], [8.627, 9.021, 18.531], [2.232, 5.767, 22.868], [4.502, 4.202, 18.793], [1.697, 5.973, 15.465], [0.462, 4.058, 17.14], [4.677, 9.269, 22.818], [6.038, 5.764, 21.345], [2.729, 9.183, 11.744], [5.09, 1.18, 17.059], [5.75, 9.76, 15.601], [7.818, 3.456, 13.777], [3.289, 5.818, 19.171], [1.148, 4.763, 12.172], [10.118, 7.125, 14.427], [4.92, 7.344, 14.76]]}, "structure_after_r2SCAN": {"cell_angstrom": [10.5, 10.5, 28.0], "elements": "Si Si O O Si O Si O Si Si O O O O O O Si O O Si O O Si O O O O O Si O O O O Si O O Si Si O O Si O Si Si O O Si Si O O O O O O Si O O O O O O O Si O O Si O Si Si O O Si O O O Hf Hf O Hf Hf O Hf Hf O O O O O O Hf O O O O O O O O O Hf Hf O O O Hf Hf O O O Hf O O O O Hf O Hf O O Hf Hf O Hf Hf Hf Hf O O O O O Hf O Hf O O O O O Hf O O O Hf Ba O O Ba O Ba O Ba", "tags": "10101111000111100010000110110000000110011110001110101001110001100001000111221222111212212211122122212112111212222121112212112121112222112121112211111111", "positions_angstrom": [[8.789, 6.861, 14.934], [3.743, 7.962, 6.167], [2.038, 7.071, 12.88], [6.683, 7.696, 8.062], [1.288, 7.084, 14.318], [1.294, 8.009, 9.407], [5.453, 0.507, 15.06], [2.743, 5.695, 9.297], [7.82, 4.75, 7.22], [2.595, 2.684, 7.496], [5.491, 1.182, 6.333], [1.835, 0.61, 12.943], [5.023, 8.308, 12.23], [4.227, 0.724, 14.0], [5.973, 9.671, 10.18], [7.615, 5.301, 8.738], [2.109, 6.927, 8.476], [10.08, 1.79, 8.333], [6.34, 6.972, 10.446], [6.416, 6.373, 8.946], [4.412, 10.348, 8.295], [3.906, 3.559, 7.816], [4.159, 0.345, 6.759], [6.662, 1.576, 14.933], [7.645, 8.816, 11.942], [9.396, 4.462, 7.057], [5.997, 2.964, 12.085], [4.434, 1.272, 10.628], [6.806, 7.455, 6.45], [1.114, 6.364, 7.344], [6.284, 1.548, 8.83], [2.072, 2.208, 8.933], [2.573, 7.153, 5.315], [4.028, 4.717, 8.937], [5.128, 5.672, 8.284], [0.219, 3.67, 10.192], [10.174, 8.369, 9.535], [6.64, 1.864, 7.264], [7.368, 5.939, 6.195], [3.336, 2.74, 12.484], [0.325, 0.973, 12.329], [1.664, 8.48, 15.087], [9.166, 9.099, 11.54], [9.496, 8.738, 6.522], [3.752, 9.564, 5.867], [1.523, 3.654, 6.823], [2.926, 1.624, 13.638], [0.554, 2.266, 9.575], [4.29, 3.997, 10.359], [0.493, 5.216, 5.127], [7.597, 5.775, 14.637], [6.892, 3.44, 6.987], [10.212, 2.272, 12.967], [9.544, 8.254, 8.083], [1.056, 6.641, 5.752], [9.817, 7.64, 10.984], [9.479, 9.759, 10.05], [0.658, 1.096, 10.736], [3.296, 7.754, 7.731], [2.926, 1.389, 6.606], [8.011, 1.134, 6.867], [10.005, 10.034, 12.555], [4.62, 2.746, 11.395], [10.473, 7.84, 5.57], [5.292, 7.533, 5.834], [9.605, 1.288, 6.839], [10.063, 10.273, 6.457], [5.302, 0.467, 9.515], [0.107, 3.94, 6.119], [7.954, 8.522, 5.98], [10.096, 2.412, 5.73], [6.224, 8.438, 11.217], [2.217, 2.268, 14.894], [0.246, 0.253, 16.667], [1.91, 3.7, 20.616], [8.629, 0.199, 21.998], [6.947, 2.063, 17.07], [4.628, 7.205, 20.423], [3.382, 0.202, 22.008], [6.043, 1.951, 20.897], [3.357, 8.748, 18.037], [1.627, 9.172, 17.014], [1.494, 2.024, 16.77], [9.88, 3.704, 20.412], [8.414, 1.993, 18.589], [9.879, 0.202, 20.416], [4.678, 1.955, 22.374], [6.219, 7.103, 16.792], [4.628, 0.205, 20.42], [0.796, 5.452, 20.898], [0.491, 1.954, 18.704], [7.89, 0.268, 16.929], [9.084, 6.431, 16.49], [9.877, 7.203, 20.413], [1.909, 7.204, 20.618], [5.886, 5.458, 18.743], [9.927, 1.954, 22.372], [7.487, 8.952, 22.422], [7.486, 5.447, 22.427], [7.195, 8.911, 16.639], [6.043, 8.952, 20.9], [8.284, 3.569, 16.616], [5.785, 3.85, 16.771], [2.236, 1.952, 22.433], [9.86, 7.074, 18.322], [9.502, 0.198, 18.284], [1.035, 7.207, 17.24], [2.237, 8.952, 22.432], [8.507, 5.391, 18.599], [3.381, 7.202, 22.009], [7.158, 0.201, 20.606], [4.628, 3.709, 20.422], [1.908, 0.202, 20.619], [5.812, 9.06, 18.568], [0.796, 1.951, 20.901], [5.563, 1.978, 18.757], [7.261, 5.326, 17.02], [3.699, 6.405, 16.512], [9.928, 8.948, 22.372], [8.632, 7.198, 21.999], [9.662, 3.659, 18.296], [7.485, 1.949, 22.421], [4.407, 0.04, 18.342], [4.565, 7.091, 18.164], [0.795, 8.951, 20.901], [1.95, 5.349, 17.073], [7.159, 3.702, 20.607], [0.51, 9.103, 18.769], [8.245, 8.366, 15.055], [2.662, 0.508, 17.478], [7.155, 7.2, 20.614], [3.381, 3.701, 22.008], [9.927, 5.449, 22.369], [8.631, 3.699, 21.997], [0.564, 5.307, 18.777], [2.915, 3.371, 17.349], [4.678, 5.452, 22.384], [8.63, 8.702, 18.112], [2.235, 5.452, 22.428], [4.516, 3.889, 18.362], [1.678, 5.679, 15.039], [0.449, 3.76, 16.719], [4.68, 8.954, 22.378], [6.041, 5.449, 20.905], [2.744, 9.089, 11.606], [5.109, 0.861, 16.633], [5.765, 9.432, 15.179], [7.925, 3.282, 13.575], [3.306, 5.52, 18.728], [1.162, 4.562, 12.276], [10.135, 6.852, 14.012], [4.95, 6.886, 14.367]]}, "run_times": ["melt and quench of 2 cells with the learned potential PET-MAD, 64 runs (152 atoms): 2,449 to 5,325 s each on 4 vCPUs (AMD EPYC, Intel Xeon).", "r²SCAN relaxation, 127 runs (152 atoms): 85 to 1,193 s each on 16 vCPUs (AMD EPYC, Intel Xeon).", "HSE06 single point, 4 runs (152 atoms): 328 to 542 s each on 16 vCPUs (AMD EPYC)."]}